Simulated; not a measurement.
{"formula": "Pd6PtAg", "space_group": "P4/mmm", "property": "relaxed structure and formation energy", "method": {"name": "r²SCAN", "program": "dft", "known_error": "On alloys and other crystals with few anions or none in our tests, it missed measured formation enthalpies by 0.05 eV per atom and volumes by 1.5% on average. Its competing phases and elements may have used any of our builds. Put on one zero, their energies agreed within 0.13 meV per atom in nine of ten, but about one magnetic run in fifty ended in another state."}, "notes": ["A learned potential took the relaxation's first steps, and DFT finished it. No distortion of lower symmetry was looked for, except any that an order of spins or orbitals brings, so the crystal may be unstable against one.", "The values with spin–orbit coupling rest on a further run, with no atom moved and the spins started along c. All the others leave it out.", "The hull is built from a list of measured and predicted phases of these elements, in the same method. Most of those were relaxed by a learned potential and then loosely by DFT, which in a few left the potential's cell as it was.", "In our tests the cohesive energies of 22 transition metals missed by 0.4 eV per atom on average, and a compound carries its elements' errors in proportion.", "The states at the Fermi level are averaged over about 0.1 eV.", "A label such as Pd1 counts that element's sites, in the structure's order.", "The formation energy is relative to fcc Pd (ferromagnetic in r²SCAN, unlike the real metal; the moments lower that metal by about 10 meV per Pd atom), fcc Pt and fcc Ag.", "The magnetic orders were compared without spin–orbit coupling, which is strong on Pt, and can change which is lowest."], "caution": "Some of these results are doubtful; see the notes after them.", "structure": {"cell": {"a": 3.931, "c": 7.894}, "sites": [["Pd", "1a", 0, 0, 0], ["Pd", "1b", 0, 0, 0.5], ["Pd", "4i", 0, 0.5, 0.2461], ["Pt", "1c", 0.5, 0.5, 0], ["Ag", "1d", 0.5, 0.5, 0.5]], "relaxed_in": "r²SCAN", "before_relaxation": {"source": "a calculated one from the Alexandria database", "space_group": "P4/mmm", "cell": {"a": 3.971, "c": 7.957}, "sites": [["Pd", "1a", 0, 0, 0], ["Pd", "1b", 0, 0, 0.5], ["Pd", "4i", 0, 0.5, 0.2462], ["Pt", "1c", 0.5, 0.5, 0], ["Ag", "1d", 0.5, 0.5, 0.5]]}}, "values": {"formation_energy_eV_per_atom": -0.017, "energy_above_hull_meV_per_atom": 18, "cohesive_energy_eV_per_atom": 4.16, "band_gap_eV": 0.0, "states_at_fermi_level_per_eV_per_atom": 1.08, "unenhanced_sommerfeld_coefficient_mJ_per_K2_per_mol_of_atoms": 2.55, "density_g_per_cm3": 12.82, "volume_Å3_per_atom": 15.25, "magnetic_order": "ferromagnetic", "kind_of_order_is_decided_in_this_method": true, "net_moment_μB_per_formula_unit": 2.41, "formation_energy_with_spin_orbit_eV_per_atom": -0.021, "band_gap_with_spin_orbit_eV": 0.0, "states_at_fermi_level_with_spin_orbit_per_eV_per_atom": 1.21, "dimensions_of_bonding": 3, "is_polar": false, "nearest_neighbours_Å": {"Pd–Pd": 2.76, "Pd–Pt": 2.76, "Pd–Ag": 2.78}, "neighbours": {"Pd1": "8 Pd at 2.76 Å and 4 Pt at 2.78 Å [cuboctahedron]", "Pd2": "4 Ag at 2.78 Å and 8 Pd at 2.81 Å [cuboctahedron]", "Pd3": "8 Pd (2 at 2.76, 4 at 2.78 and 2 at 2.81 Å), 2 Pt at 2.76 Å and 2 Ag at 2.81 Å [cuboctahedron]", "Pt": "12 Pd (8 at 2.76 and 4 at 2.78 Å) [cuboctahedron]", "Ag": "12 Pd (4 at 2.78 and 8 at 2.81 Å) [cuboctahedron]"}, "shortest_distances_of_other_pairs_Å": {"Pt–Pt": 3.93, "Ag–Ag": 3.93, "Pt–Ag": 3.95}, "lowest_mixture_of_other_formulas": [{"formula": "Pd2PtAg", "space_group": "Cmmm", "share_of_atoms": 0.5, "formation_energy_eV_per_atom": -0.066, "structure_is_from": "OQMD"}, {"formula": "Pd", "share_of_atoms": 0.5}], "energy_above_that_mixture_meV_per_atom": 15}, "notes_on_the_results": {"notes": ["The crystal lies 18 meV per atom above another structure of this formula, one built by analogy with a form of Pd₆PtCu, in space group Fm-3m. That structure has a formation energy of −0.036 eV per atom and 15.2 Å³ per atom, and is listed with 8 atoms in its primitive cell. On its own mesh of k-points, that structure's gap is zero in r²SCAN.", "DFT often gives a metal weak moments that the real one lacks, so this one's may not be real."]}, "run_times": {"relaxation_and_ground_state": ["The learned potential PET-MAD, first guess at the structure, which DFT may not use (8 atoms): 11 s on 4 vCPUs (Intel Xeon).", "r²SCAN single point, 13 runs (8 atoms): from 13 s (64 k-points, spin-polarised) to 38 s (810 k-points, spin-polarised) on 4 vCPUs, summing to 4.5 min.", "r²SCAN relaxation, 3 runs (8 atoms): from 9 s (294 k-points, spin-polarised, 4 steps) to 18 s (810 k-points, spin-polarised, 4 steps) on 16 vCPUs (AMD EPYC), summing to 38 s.", "r²SCAN single point with band energies (8 atoms, 810 k-points, bands at 186 k-points, spin-polarised): 19 s on 16 vCPUs (AMD EPYC).", "r²SCAN single point with density of states (8 atoms, 144 k-points, 1,152-point k-mesh for the density of states, spin-polarised): 12 s on 16 vCPUs (Intel Xeon).", "r²SCAN+SOC single point with density of states (8 atoms, 144 k-points, 1,152-point k-mesh for the density of states): 26 s on 16 vCPUs (Intel Xeon).", "Together these used 44 vCPU-minutes."]}}